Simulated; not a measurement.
{"formula": "TbNiZn", "space_group": "P-62m", "property": "relaxed structure and formation energy", "method": {"name": "r²SCAN", "program": "our DFT code", "known_error": "On compounds of trivalent lanthanides with 4f in the core in our tests, it missed measured volumes by 1.5% and five formation enthalpies by 0.1 eV per atom on average. Its competing phases and elements may have used one too. Put on one zero, their energies agreed within 0.13 meV per atom in nine of ten, but about one magnetic run in fifty ended in another state."}, "notes": ["A learned potential took the relaxation's first steps, and DFT finished it. No distortion of lower symmetry was looked for, except any that an order of spins or orbitals brings, so the crystal may be unstable against one.", "The hull is built from a list of measured and predicted phases of these elements, in the same method. Most of those were relaxed by a learned potential and then loosely by DFT, which in a few left the potential's cell as it was.", "The states at the Fermi level are averaged over about 0.1 eV.", "A label such as Ni1 counts that element's sites, in the structure's order.", "Tb is calculated as trivalent, with its 4f electrons held in the core, so their moment and levels are left out. Its PAW file is pslibrary's, regenerated with an added f projector that was set by agreement with VASP.", "Holding 4f in the core leaves false steps in formation energy from one lanthanide to the next. The energy above the hull mostly cancels these steps. A frozen 4f shell overstates the lanthanides' contraction. In our r²SCAN tests against measured cells, insulators' volumes were typically 2% too large with Pr or Nd and 1 to 2% too small with Dy to Tm, against 0.5% too large with Y, La or Lu."], "values": {"formation_energy_eV_per_atom": -0.449, "energy_above_hull_meV_per_atom": 4, "band_gap_eV": 0.0, "states_at_fermi_level_per_eV_per_atom": 0.69, "unenhanced_sommerfeld_coefficient_mJ_per_K2_per_mol_of_atoms": 1.64, "density_g_per_cm3": 8.93, "volume_Å3_per_atom": 17.55, "magnetic_order_without_4f_moments": "none", "dimensions_of_bonding": 3, "is_polar": false, "nearest_neighbours_Å": {"Ni–Zn": 2.51, "Tb–Ni": 2.82}, "neighbours": {"Tb": "5 Ni (4 at 2.82 and 1 at 2.87 Å), 6 Zn (2 at 3.08 and 4 at 3.12 Å) and 6 Tb (4 at 3.66 and 2 at 3.73 Å)", "Ni1": "6 Zn at 2.51 Å and 3 Tb at 2.87 Å", "Ni2": "3 Zn at 2.72 Å and 6 Tb at 2.82 Å", "Zn": "4 Ni (2 at 2.51 and 2 at 2.72 Å), 2 Zn at 2.90 Å and 6 Tb (2 at 3.08 and 4 at 3.12 Å)"}, "shortest_distances_of_other_pairs_Å": {"Ni–Ni": 3.73}, "lowest_mixture_of_other_formulas": [{"formula": "Tb2Ni2Zn3", "space_group": "C2/m", "share_of_atoms": 0.583, "formation_energy_eV_per_atom": -0.45, "structure_is_from": "OQMD"}, {"formula": "Tb2Ni2Zn", "space_group": "Immm", "share_of_atoms": 0.417, "formation_energy_eV_per_atom": -0.456, "structure_is_from": "the Materials Project"}], "energy_above_that_mixture_meV_per_atom": 4}, "structure": {"cell": {"a": 6.99, "c": 3.732}, "sites": [["Tb", "3f", 0.4108, 0, 0], ["Ni", "1a", 0, 0, 0], ["Ni", "2d", "1/3", "2/3", 0.5], ["Zn", "3g", 0.7608, 0, 0.5]], "relaxed_in": "r²SCAN", "before_relaxation": {"source": "a calculated one from the Materials Project", "space_group": "P-62m", "cell": {"a": 6.975, "c": 3.751}, "sites": [["Tb", "3f", 0.4096, 0, 0], ["Ni", "1a", 0, 0, 0], ["Ni", "2d", "1/3", "2/3", 0.5], ["Zn", "3g", 0.7608, 0, 0.5]]}}, "notes_on_the_results": {"notes": ["The formation energy is relative to hcp Tb (taken without spin, though weak 5d moments would lower it by about 20 meV per atom), ferromagnetic fcc Ni and hcp Zn.", "Learned potentials relaxed some other structures of this formula and put them higher, and DFT didn't calculate them. The nearest is in space group Cmcm, and is estimated to lie about 65 meV per atom higher.", "The relaxed crystal is itself among the listed phases, one from the Materials Project, and the Materials Project or the COD lists a sample in its space group.", "No lower state came from starting with parallel or opposed spins."]}, "run_times": {"relaxation_and_ground_state": ["Our DFT code, r²SCAN single point, 9 runs (9 atoms): from 7 s (250 k-points, light settings) to 26 s (637 k-points) on 4 vCPUs (AMD EPYC), summing to 2.6 min.", "Our DFT code, r²SCAN single point (18 atoms, 5×5×5 k-mesh, spin-polarised, light settings): 13 s on 16 vCPUs (AMD EPYC).", "Our DFT code, r²SCAN relaxation (9 atoms, 270 k-points, 5 steps): 29 s on 4 vCPUs (AMD EPYC).", "Our DFT code, r²SCAN single point with band energies (9 atoms, 396 k-points, bands at 148 k-points): 13 s on 16 vCPUs (AMD EPYC).", "Together these used 19 vCPU-minutes."]}}